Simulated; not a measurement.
{"formula": "Sb2O(SO4)(TeO3)", "space_group": "P-1", "property": "effective masses", "method": {"name": "r²SCAN without spin–orbit coupling or phonons, as the bare bands' conductivity masses, averaged over each edge's carriers at 300 K", "program": "The DFT code and BoltzTraP2 26.3.1", "known_error": "In our tests against HSE06 with spin–orbit coupling, r²SCAN's mean masses were 8% off for the electrons of 12 semiconductors and 13% off for the holes of nine, which were mostly too light."}, "notes": ["A carrier's mass is the harmonic mean over directions.", "The distance to the next band is the least at one k-point, among the states within 0.1 eV of the edge.", "Spin–orbit coupling on its heavy atoms can change the masses markedly.", "Coordinates of k are in the reciprocal axes of the conventional cell.", "The remaining notes are on the crystal's structure and ground state.", "The gap in r²SCAN is typically 20 to 30% too narrow, by our tests."], "values": {"electron_mass_mₑ": 2.1, "electron_masses_by_direction_mₑ": {"at 23° from [110]": 1.2, "at 11° from [1−11]": 2.2, "at 14° from [1−1−1]": 12}, "electron_density_of_states_mass_mₑ": 3.4, "effective_density_of_conduction_states_at_300_K_per_cm3": 1.5e+20, "conduction_bottom_at": "zone-boundary point k = (0.5, 0, −0.5)", "distance_to_the_next_conduction_band_eV": 0.09, "hole_mass_mₑ": 2.1, "hole_masses_by_direction_mₑ": {"at 18° from the normal to the bc plane": 1.6, "along [01−1]": 2.1, "at 10° from [1−1−1]": 3.0}, "hole_density_of_states_mass_mₑ": 2.0, "effective_density_of_valence_states_at_300_K_per_cm3": 7e+19, "valence_top_at": "zone-boundary point k = (0.5, −0.5, 0.5)", "distance_to_the_next_valence_band_eV": 0.23}, "structure": {"cell": {"a": 5.631, "b": 7.328, "c": 9.638, "alpha": 96.9, "beta": 90.74, "gamma": 110.42}, "sites": [["Sb", "2i", 0.1509, 0.1256, 0.1936], ["Sb", "2i", 0.1514, 0.8353, 0.5015], ["Te", "2i", 0.2194, 0.5348, 0.7677], ["S", "2i", 0.3991, 0.7492, 0.1104], ["O", "2i", 0.0555, 0.0337, 0.3819], ["O", "2i", 0.0593, 0.7039, 0.7036], ["O", "2i", 0.1468, 0.3818, 0.5853], ["O", "2i", 0.276, 0.861, 0.2103], ["O", "2i", 0.2671, 0.5385, 0.1165], ["O", "2i", 0.3312, 0.1895, 0.8469], ["O", "2i", 0.3629, 0.7954, 0.9666], ["O", "2i", 0.4685, 0.3117, 0.2973]], "relaxed_in": "r²SCAN", "starting_structure": "a calculated one from the Open Quantum Materials Database"}, "ground_state": {"method": "r²SCAN", "program": "dft", "energy_above_hull_meV_per_atom": 0, "magnetic_order": "none"}, "run_times": {"this_property": ["r²SCAN single point with band energies, 5 runs (24 atoms, 24 k-points): from 11 s (bands at 82 k-points) to 38 s (bands at 320 k-points) on 16 vCPUs (AMD EPYC), summing to 2.1 min.", "BoltzTraP2, band interpolation and Boltzmann transport (24 atoms, 5 bands, 611 irreducible k-points): 7 s on 4 vCPUs (Intel Xeon).", "Together these used 34 vCPU-minutes."]}}